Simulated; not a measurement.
{"formula": "BaCaZnTe3", "space_group": "Cmcm", "property": "refractive index and optical absorption", "method": {"name": "r²SCAN+rVV10 by independent particles, moved to HSE06's gap, without excitons, local fields, phonons or spin–orbit coupling", "program": "dft", "known_error": "In our tests on 54 crystals with direct gaps over 1.2 eV, it missed the refractive index measured below the gap by 3% on average, while Abbe numbers were about a quarter too high, and absorption near the edge was often only half the measured."}, "notes": ["If p, d or f levels of Te form a band edge, spin–orbit coupling mixes them, which can brighten a weak or forbidden transition, though not one that parity forbids, and can shrink the spread between polarisations.", "The onsets share the error of HSE06's gap. In our tests on 150 semiconductors to which it gave 1 to 4 eV, HSE06 missed the measured gap by 0.3 eV on average, and was up to about 1 eV too narrow in ionic ones.", "Coordinates of k are in the reciprocal axes of the conventional cell.", "The remaining notes are on the crystal's structure and ground state.", "The gap in r²SCAN+rVV10 is typically 20 to 30% too narrow, by our tests.", "With spin–orbit coupling a gap in r²SCAN+rVV10 is usually too narrow, so it needn't be nearer the real one than the gap without."], "caution": "Some of these results are doubtful; see the notes after them.", "values": {"refractive_index_at_long_wavelengths": 2.57, "electronic_permittivity": 6.62, "refractive_index_at_589_nm": 2.81, "refractive_index_at_589_nm_by_polarisation": {"along a": 2.82, "along b": 2.79, "along c": 2.82}, "birefringence_at_long_wavelengths": 0.017, "birefringence_at_589_nm": 0.029, "abbe_number": null, "onset_of_direct_absorption_at_1_per_μm_eV": 2.42, "onset_above_band_gap_eV": 0.4, "onset_of_direct_absorption_at_10_per_μm_eV": 3.39, "direct_absorption_at_589_nm_per_μm": 0, "efficiency_of_an_ideal_solar_cell_0.5_μm_thick_by_direct_absorption_percent": 11.3}, "structure": {"cell": {"a": 4.499, "b": 14.931, "c": 11.73}, "sites": [["Ba", "4c", 0, 0.2498, 0.25], ["Ca", "4a", 0, 0, 0], ["Zn", "4c", 0, 0.5374, 0.25], ["Te", "4c", 0, 0.9302, 0.25], ["Te", "8f", 0, 0.36, 0.5671]], "relaxed_in": "r²SCAN+rVV10", "starting_structure": "a calculated one from the Open Quantum Materials Database"}, "ground_state": {"method": "r²SCAN+rVV10", "program": "dft", "energy_above_hull_meV_per_atom": 18, "magnetic_order": "none"}, "notes_on_the_results": {"notes": ["Every transition is moved up by 0.38 eV, which makes the least direct gap 2.26 eV, as in HSE06. The band gap in HSE06 is 2.02 eV, and without phonons nothing is absorbed between the two.", "The transition across r²SCAN+rVV10's least direct gap, at the zone-boundary point k = (0, 1, 0), is weak: its Kane energy 2|p|²/m is 0.23 eV, as a mean over polarisations (0.00 along a, 0.00 along b and 0.68 along c). The first transition at that point whose mean Kane energy is 1 eV or more lies 1.01 eV higher.", "Some polarisation reaches 1 per μm at 2.39 eV, and at 2.56 eV all of them do, a spread of 0.16 eV. By axis, it is first reached at 2.39 eV along a, 2.56 eV along b and 2.41 eV along c.", "Up to 9 eV, the mean ε₂, smoothed by 0.1 eV, has a peak of 14 at 4.7 eV.", "The mean index rises by 0.2210 from 656 to 486 nm, for an Abbe number of 8.2, which doesn't count, since the crystal absorbs at or near those wavelengths.", "Sunlight (AM1.5G) offers 14.1 mA/cm² above the band gap of 2.02 eV, of which a film 500 nm thick on a mirror, with no reflection at its front, absorbs 7.2 by direct transitions. With only the radiative loss of a perfect absorber with that gap, a film's efficiency would be 11.3%.", "Spin–orbit coupling, which is left out, narrows the least direct gap by 0.17 eV, and may move the onsets by as much. The absorption at 589 nm could then be much stronger."]}, "run_times": {"this_property": ["HSE06 single point with band energies (12 atoms, 24 k-points, bands at 2 k-points): 21 s on 16 vCPUs (AMD EPYC).", "r²SCAN+rVV10 single point with independent-particle optics (12 atoms, 81 k-points, 169 bands, k·p interpolation between the k-points): 2.0 min on 4 vCPUs (AMD EPYC).", "r²SCAN+rVV10 single point with independent-particle optics (12 atoms, 81 k-points, 1 k-point for the optics, 44 empty bands): 47 s on 4 vCPUs (AMD EPYC).", "Together these used 17 vCPU-minutes."]}}